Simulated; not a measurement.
{"formula": "Sc2RhAl8", "space_group": "P4/mmm", "property": "Bader charges", "method": {"name": "r²SCAN, with Bader's analysis of the density", "program": "our DFT code", "known_error": "In our tests on over 100 crystals, our DFT code's and VASP's mean charges of an element differed by 0.01 e in the median, and by about 0.3 e at most, in perchlorates, where our DFT code's match a calculation with all the electrons."}, "notes": ["Sites are numbered by element in the order of the structure's list, and are given only where an element's atoms differ by 0.05 e or more.", "A Bader charge is not an oxidation state: in a salt it's usually smaller, and in an alloy it also counts how the atoms share the space.", "Our own script averages the atoms' charges, and gives any maximum of the density on a bond between two like atoms of a non-metal or metalloid to those atoms.", "Electrons between the atoms, as in an electride, count as an atom's unless the density has a maximum there."], "structure": {"cell": {"a": 4.152, "c": 10.824}, "sites": [["Sc", "2g", 0, 0, 0.3127], ["Rh", "1a", 0, 0, 0], ["Al", "2e", 0, 0.5, 0.5], ["Al", "2h", 0.5, 0.5, 0.3091], ["Al", "4i", 0, 0.5, 0.1271]], "relaxed_in": "r²SCAN", "starting_structure": "a calculated one from the Alexandria database"}, "values": {"mean_charges_e": {"Sc": 1.3, "Rh": -4.49, "Al": 0.24}, "charges_of_unlike_sites_e": {"Al1": -0.44, "Al2": -0.56, "Al3": 0.97}, "mean_basin_volumes_Å3": {"Sc": 11.6, "Rh": 36.1, "Al": 15.9}}, "ground_state": {"method": "r²SCAN", "program": "our DFT code", "energy_above_hull_meV_per_atom": 1, "magnetic_order": "none"}, "run_times": {"this_property": ["Our DFT code, r²SCAN single point with Bader charges (11 atoms, 486 k-points): 19 s on 4 vCPUs (AMD EPYC)."]}}